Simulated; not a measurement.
{"step": "CH2CCH* → CH2C* + CH*", "face": "Al₃Sc(111)", "about": "Part of a network of reactions for the thermal atomic layer deposition of Al3Sc on itself. The slab was cut from the crystal at rev-vdW-DF2's lattice (a = 4.094 Å), and is 7.3 Å thick, with its lowest 50% of atoms held and Al and Sc outermost. In rev-vdW-DF2 it had the lowest surface energy of 9 endings of 5 low-index faces that aren't polar, each in its smallest cell, at chemical potentials midway between those of the film's equilibria with its two neighbouring solids. In rev-vdW-DF2's tests of this slab with Cl, CO and an adatom, a finer k-mesh than the energies' moved an energy of adsorption by up to 0.03 eV (2.3%), a wider cell (where the site was the same) by 0.04 eV (2.8%), and more held layers by 0.11 eV (7.6%), where the percentages are of those energies' mean size.", "method": "Plane-wave PAW DFT in our DFT code. rev-vdW-DF2 made the structures and vibrations, from starts that learned potentials proposed, and r²SCAN+rVV10, optB88-vdW and RPBE are single points on those structures. optB88-vdW is close kin to rev-vdW-DF2, so their agreement shows little, and RPBE has no dispersion, so it binds large fragments too weakly. A star marks what is adsorbed. Each fragment is alone in its cell on a clean face, where a film that grows is crowded and rough. Energies are electronic, with no zero-point energy unless they say so. The slab is Al48Sc16, with its lowest 32 atoms held, in a cell of 1.16 nm² by 22.5 Å, with a dipole correction. Its k-mesh is 2×2 shifted for structures and 3×3 shifted for energies, which are extrapolated from a Gaussian smearing of 0.2 eV. Each energy had a search for lower electronic states. rev-vdW-DF2's also tested for a magnet, and the other methods have spin only where it found one. Wavenumbers are with the slab held still, so by the reduced mass the stretch of a bond to one of its atoms is too low, by up to about half where that atom is much the lighter. Reactants and products are each at their lowest found, and apart, from runs that aren't among those timed here. Atoms count as bonded within 1.22 times the sum of their covalent radii plus 0.1 Å, and hollows of different stacking aren't told apart.", "search": "The learned potential PET-MAD began 18 scans and 40 guesses with the bonds half made, and refined the lowest, which it also tried at 24 other places. Another learned potential climbed from 32 copies of the lowest tops. DFT tried 2 of the lowest paths, and a lower one may exist. Moves between sites and conformers are taken to be faster than the step. One calculator jumped between all these structures, which is the likely cause of any warning on its trajectory's energy.", "known_errors": ["Against 15 barriers of small molecules on Ru, Rh, Ir and NiAl, derived from measurements (three are those of functionals that match molecular beams, one of them RPBE), the mean absolute error was 0.41 eV (46% of the mean size) in rev-vdW-DF2, 0.50 (55%) in r²SCAN+rVV10, 0.35 (39%) in optB88-vdW and 0.16 (18%) in RPBE. On average rev-vdW-DF2 put the 7 from the gas 0.56 eV (77%) too low, the 5 splittings on the surface 0.29 eV (31%) too low and the 3 recombinations 0.28 eV (22%) too high. In rev-vdW-DF2, 29 differences between them of over 0.2 eV (0.87 on average) were 58% off, and 86% had the right sign. So rev-vdW-DF2 missed our pass mark (0.2 eV and 25%, with differences under 50% off and 85% right in sign). RPBE met it. Trends between faces are barely tested. No measured case had a halogen, a precursor or a large ligand, or was on Mo or a silicide.", "A random 162 steps were searched again on PET-MAD alone, about three times as hard and from another seed. In rev-vdW-DF2 its top was over 0.1 eV lower (about 14% of a typical barrier) in 24, and that much higher in 11. Only 10 of the lower ones were converged saddles that lead to the products, and those were at most 0.5 eV lower.", "As a test of the program alone, VASP made r²SCAN+rVV10 single points on the same structures for 1099 steps of smaller fragments without spin. Its barriers differed from our DFT code's by a mean 0.004 eV (0.6% of their mean size), and by at most 0.03."], "outcome": "The top is a saddle that was converged on DFT's forces, with a negative curvature along its mode. DFT relaxations from its two sides gave the structures before and after it. Those could stop at 0.05 eV/Å, so either may be a shelf and no true minimum.", "top_above_the_reactants_eV": {"rev-vdW-DF2": 0.97, "r²SCAN+rVV10": 1.0, "optB88-vdW": 0.9, "RPBE": 1.0, "range": "0.10 eV, 10% of their mean size (0.10 eV without RPBE)"}, "reaction_energy_eV": {"rev-vdW-DF2": 0.32, "r²SCAN+rVV10": 0.22, "optB88-vdW": 0.2, "RPBE": 0.33, "range": "0.13 eV, 49% of their mean size (0.12 eV without RPBE)", "signs": "agree"}, "rates": {"about": "By transition-state theory, at kT/h over the highest in free energy of the top and the two sides, with no tunnelling, diffusion or count of equivalent paths. Where two fragments meet, a constant is per site, and is to be multiplied by both coverages. The adsorbate's atoms vibrate harmonically on a rigid slab, with imaginary modes and those under 50 cm⁻¹ raised to that, which understates the entropy of what is loosely bound.", "°C": [200, 300, 400], "forward": {"rev-vdW-DF2_zero_point_change_to_the_top_eV": -0.08, "rev-vdW-DF2_prefactor_over_the_top_at_300_°C_per_s": "1.5e+13", "log10_rate_constant_per_s": {"rev-vdW-DF2": [3.7, 5.4, 6.6], "r²SCAN+rVV10": [3.4, 5.2, 6.4], "optB88-vdW": [4.4, 6.0, 7.1], "RPBE": [3.4, 5.2, 6.4], "range": [1.0, 0.8, 0.7], "range_without_RPBE": [1.0, 0.8, 0.7]}}, "backward": {"rev-vdW-DF2_zero_point_change_to_the_top_eV": -0.01, "rev-vdW-DF2_prefactor_over_the_top_at_300_°C_per_s": "3.9e+12", "log10_rate_constant_per_s": {"rev-vdW-DF2": [5.8, 7.0, 7.8], "r²SCAN+rVV10": [4.4, 5.8, 6.8], "optB88-vdW": [5.1, 6.4, 7.4], "RPBE": [5.6, 6.8, 7.7], "range": [1.4, 1.2, 1.0], "range_without_RPBE": [1.4, 1.2, 1.0]}}}, "in_rev-vdW-DF2": {"apart": {"CH2CCH*": "C to 1 Al and 1 Sc (×3)", "CH*": "C to 3 Al and 1 Sc", "CH2C*": "C to 2 Al and 1 Sc"}, "along_the_path": {"before": {"eV_against_the_top_on_the_structures_mesh": -0.72, "parting_C1–C3_Å": 1.51, "bonded": "C to 2 Al and 1 Sc (×2); C to 1 Sc"}, "top": {"eV_against_the_top_on_the_structures_mesh": 0.0, "parting_C1–C3_Å": 2.11, "bonded": "C to 2 Al and 1 Sc (×2); C to 1 Sc"}, "after": {"eV_against_the_top_on_the_structures_mesh": -0.44, "parting_C1–C3_Å": 2.92, "bonded": "C to 2 Al and 1 Sc (×2)"}}, "at_the_top": {"bonds_to_the_slab_Å": {"C1–Al(s)": [2.0, 2.0], "C1–Sc(s)": [2.28], "C3–Al(s)": [2.01, 2.05], "C3–Sc(s)": [2.32], "C4–Sc(s)": [2.58]}, "own_bonds_Å": {"C1–H2": 1.1, "C3–C4": 1.39, "C4–H5": 1.09, "C4–H6": 1.1}, "bader_charge_e": -2.96, "bader_charges_e": {"C1": -1.56, "H2": 0.06, "C3": -1.29, "C4": -0.2, "H5": 0.02, "H6": 0.01}, "work_function_eV": {"clean": 4.43, "with_it": 4.32}, "d_band_centre_of_the_bonded_atoms_when_clean_eV": 1.95, "largest_move_of_a_slab_atom_Å": 0.27, "wavenumbers_cm-1": "359i 161 178 282 378 445 473 502 544 645 779 809 1012 1274 1442 2974 3018 3047", "structure_Å": "C1 0.00 0.00 1.05; H2 0.00 -0.08 2.15; C3 0.99 1.87 1.05; C4 1.66 2.29 2.19; H5 1.39 3.22 2.70; H6 2.30 1.61 2.78; Sc(s) -0.05 -1.96 -0.12; Al(s) 1.58 0.31 -0.14; Al(s) -1.65 0.51 0.04; Sc(s) 2.75 2.87 -0.07; Al(s) -0.23 3.02 -0.06"}}, "run_times": ["a search for a fragment's poses with the learned potential PET-MAD (70 atoms): 364 s on 16 vCPUs (AMD EPYC).", "a search for a step's saddles with the learned potential PET-MAD (70 atoms): 395 s on 16 vCPUs (AMD EPYC).", "rev-vdW-DF2 search for a saddle and its ends in our DFT code, with the learned potential PET-MAD choosing the steps (70 atoms): 299 s on 16 vCPUs (AMD EPYC).", "rev-vdW-DF2 relaxation of a slab in our DFT code (64 atoms): 17 s on 16 vCPUs (AMD EPYC).", "rev-vdW-DF2 single point on a slab in our DFT code, with a search for lower electronic states, 3 runs (64 to 70 atoms): 12 to 383 s each on 16 vCPUs (AMD EPYC, Intel Xeon).", "r²SCAN+rVV10 single point on a slab in our DFT code, with a search for lower electronic states, 2 runs (64 to 70 atoms): 50 to 69 s each on 16 vCPUs (AMD EPYC).", "optB88-vdW single point on a slab in our DFT code, with a search for lower electronic states, 2 runs (64 to 70 atoms): 29 to 31 s each on 16 vCPUs (AMD EPYC).", "RPBE single point on a slab in our DFT code, with a search for lower electronic states, 2 runs (64 to 70 atoms): 16 to 25 s each on 16 vCPUs (AMD EPYC).", "searches for saddles and their ends with a learned potential, and not DFT (70 atoms): 17 s on one shared H100.", "rev-vdW-DF2 force constants of an adsorbate by finite differences in our DFT code (70 atoms): 639 s on 16 vCPUs (Intel Xeon)."]}